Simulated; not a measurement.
{"formula": "LaMg2Si2", "space_group": "I4/mmm", "property": "optical response and colour of a metal", "method": {"name": "r²SCAN", "program": "dft", "known_error": "In our tests on 21 metals, its reflectance near 633 nm missed the measured one by 4 percentage points in the median, but by 19 to 28 in copper, TiN and AuAl₂, and in an earlier test by 38 in VN."}, "notes": ["The spectrum is that of independent particles, without local fields or spin–orbit coupling. The free electrons' damping isn't calculated, but taken as 0.1 eV. The transitions between bands are smeared by 0.1 eV, and their lifetimes, which would smooth peaks and dips, are left out.", "A reflectance is a flat surface's at normal incidence, and the colour is that of its mirror reflection in daylight. They and ε are means over polarisations. The film is free-standing and has that mean ε, and the sunlight is AM1.5G. The sphere is far smaller than the wavelength, and a value for a range is a mean over photon energy. The dip is the lowest clear local minimum from 390 to 750 nm, and its place is only rough.", "r²SCAN misplaces the f levels of La, so the transitions from or to them are unreliable.", "The lowest plasmon is taken as the first energy at which ε₁ rises through zero with an ε₂ under 2, or under 5 if that zero is sharp. The strongest peak of energy loss can lie far higher. Over 8 eV ε₁ often grazes zero, so the plasmon can be many eV wide, and another zero could have counted. Its energy hasn't been tested against measurement."], "caution": "The crystal's structure or ground state is in some doubt; see the notes after the results.", "values": {"unscreened_plasma_energy_of_free_electrons_eV": 4.66, "least_unscreened_plasma_energy_over_polarisations_eV": 3.28, "polarisation_of_plasmon_and_onset": "along c", "lowest_plasmon_eV": 13.51, "interband_onset_eV": null, "reflectance_percent": {"450 nm": 46, "550 nm": 51, "633 nm": 50, "650 nm": 50}, "permittivity_at_633_nm": {"ε1": 5.3, "ε2": 17}, "dip_in_reflectance": {"wavelength_nm": 440, "reflectance_percent": 46}, "interband_ε2": {"0.5 eV": 25, "0.75 eV": 25, "1 eV": 18, "1.25 eV": 12, "1.5 eV": 13, "2 eV": 17, "3 eV": 15, "5 eV": 6.7}, "colour_CIELAB": {"L*": 76, "a*": -1, "b*": 4, "C*": 4}, "sunlight_absorbed_by_an_opaque_piece_percent": 46, "daylight_through_a_10_nm_film_percent": 26, "width_of_hyperbolic_range_eV": 0.0, "absorption_of_a_small_sphere_in_water_um2_per_um3": {"400 to 700 nm": 15, "700 to 1350 nm": 5.9}, "mean_interband_ε2_from_800_to_2500_nm": 18}, "structure": {"cell": {"a": 4.341, "c": 11.466}, "sites": [["La", "2a", 0, 0, 0], ["Mg", "4d", 0, 0.5, 0.25], ["Si", "4e", 0, 0, 0.3947]], "relaxed_in": "r²SCAN", "starting_structure": "a calculated one from the Alexandria database"}, "ground_state": {"method": "r²SCAN", "program": "dft", "energy_above_hull_meV_per_atom": 21, "magnetic_order": "none"}, "notes_on_the_results": {"notes": ["The free electrons' plasma energy is 4.66 eV (3.3 across c and 6.6 along c). The plasmon is given for light polarised along c, where the crystal conducts best. That polarisation's ε₁ first rises through zero at 2.45 eV, but with an ε₂ of 12 that is too damped to count as a plasmon. The lowest zero that is sharp, or has little loss, is the plasmon at 13.51 eV.", "Up to 8 eV, the mean ε₂ of the transitions between bands has local peaks of 19 at 2.1 eV and 8.4 at 5.4 eV. For light polarised along c, the ε₂ of the transitions between bands is already over 1 at 0.3 eV, the lowest energy that is looked at, so no onset is given. A clear window, in which it stays under 1 just above the plasmon, is looked for only where the plasmon lies under 5 eV.", "At 633 nm, by axis, ε is 9.6 + 19i across c and −3.5 + 13i along c. Depending on the polarisation, it reflects 48% across c and 53% along c, a contrast of 5 points.", "The absorption of a small sphere of it in water has no strong, clear peak between 0.5 and 5 eV, but rises to 78 μm² per μm³ by 5 eV. The sphere's plasmon needs ε₁ near −3.5 and a small ε₂.", "From 0.95 eV to 2.44 eV, ε₁ is negative for one polarisation and positive for another, and that is the widest of several such stretches. But to count as hyperbolic it has to be larger in size than ε₂ in both, and no such range is 0.05 eV wide. Within that stretch it comes nearest at 1.44 eV, where ε is 13 + 13i across c and −13 + 11i along c.", "The remaining notes are on the crystal's structure and ground state.", "The crystal lies 21 meV per atom above another structure of this formula, one from the Materials Project in space group P4/mmm."]}, "run_times": {"this_property": ["r²SCAN single point with independent-particle optics (5 atoms, 576 k-points, 65 bands, k·p interpolation between the k-points): 42 s on 4 vCPUs (AMD EPYC)."]}}